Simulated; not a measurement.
{"formula": "Rb2BiWO4(PO4)", "space_group": "Ibca", "property": "band gap", "method": {"name": "HSE06, without phonons or spin–orbit coupling, but for the values that name the coupling", "program": "dft"}, "notes": ["HSE06's band edges were sought on its k-mesh, at points where the ground state's bands lie at or near their edges, and where its own levels pointed to a narrower gap. So a place that symmetry doesn't fix is usually taken from those bands, and is only rough.", "The change that spin–orbit coupling makes to the gap is from HSE06 made self-consistent with it.", "HSE06's band edges weren't searched for again with the coupling, so its gap with that may really be narrower.", "Coordinates of k are in the reciprocal axes of the conventional cell."], "caution": "The crystal's structure or ground state is in some doubt; see the notes after the results.", "structure": {"cell": {"a": 7.1, "b": 12.523, "c": 20.531}, "sites": [["Rb", "16f", 0.0342, 0.082, 0.1575], ["Bi", "8d", 0.25, 0.3319, 0], ["W", "8e", 0, 0.25, 0.3371], ["P", "8d", 0.25, 0.073, 0], ["O", "16f", 0.0618, 0.1392, 0.7881], ["O", "16f", 0.0813, 0.15, 0.0099], ["O", "16f", 0.2017, 0.2166, 0.3859], ["O", "16f", 0.2245, 0.0007, 0.5593]], "relaxed_in": "r²SCAN", "starting_structure": "a calculated one from the Materials Project"}, "values": {"band_gap_eV": 5.28, "gap_type": "indirect", "valence_top_at": "near k = (0.45, 0.03, 0.05)", "conduction_bottom_at": "Γ", "least_direct_gap_eV": 5.47, "least_direct_gap_at": "Γ", "band_gap_with_spin_orbit_eV": 4.69, "least_direct_gap_with_spin_orbit_eV": 4.79}, "ground_state": {"method": "r²SCAN", "program": "dft", "energy_above_hull_meV_per_atom": 0, "band_gap_eV": 4.44, "band_gap_with_spin_orbit_eV": 3.9, "magnetic_order": "none"}, "notes_on_the_results": {"notes": ["The remaining notes are on the crystal's structure and ground state.", "The ground state's band edges weren't searched for again with spin–orbit coupling, so its gap with that may be too wide."], "on_the_method": {"known_error": "In our tests on 35 oxides of early transition metals to which it gave over 4 eV, HSE06's gap was always wider than the measured one, mostly an edge of absorption, by 1.0 eV on average."}}, "run_times": {"this_property": ["HSE06 single point with band energies, 2 runs (52 atoms, 9 k-points): 35 s (bands at 1 k-point) and 54 s (bands at 6 k-points) on 32 vCPUs (AMD EPYC).", "HSE06+SOC single point with band energies (52 atoms, 9 k-points, bands at 1 k-point): 2.9 min on 32 vCPUs (AMD EPYC).", "Together these used 2.3 vCPU-hours."]}}